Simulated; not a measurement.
{"formula": "Sc4IrTe", "space_group": "Pnma", "property": "electric field gradients and quadrupole couplings", "method": {"name": "r²SCAN", "program": "dft", "known_error": "These runs use's own PAW data, which differ from the ground state's."}, "notes": ["The gradients are for atoms at rest. Vzz is the tensor's principal value of largest size. A coupling is the size of eQVzz/h, for the isotope's tabulated quadrupole moment Q (Stone, IAEA, INDC(NDS)-0833, 2021). A site's number counts its element's sites in the structure's order.", "Spin–orbit coupling is left out, which can move the gradients at and beside Ir and Te. In our tests it moved some heavy elements' by next to nothing, and Bi's in Bi₂Se₃ by over half."], "caution": "Some of these results are doubtful; see the notes after them.", "structure": {"cell": {"a": 7.511, "b": 3.846, "c": 18.065}, "sites": [["Sc", "4c", 0.0014, 0.25, 0.0668], ["Sc", "4c", 0.0447, 0.25, 0.7896], ["Sc", "4c", 0.1367, 0.25, 0.5467], ["Sc", "4c", 0.1455, 0.25, 0.353], ["Ir", "4c", 0.2548, 0.25, 0.9483], ["Te", "4c", 0.2614, 0.25, 0.1912]], "relaxed_in": "r²SCAN", "starting_structure": "a calculated one from the Alexandria database"}, "values": {"sites": {"Sc1": {"Vzz_1e21_V_per_m2": 2.75, "asymmetry": 0.63, "isotope": "45Sc", "quadrupole_coupling_size_MHz": 14.6, "highest_NQR_line_MHz": 3.0}, "Sc2": {"Vzz_1e21_V_per_m2": -1.99, "asymmetry": 0.92, "isotope": "45Sc", "quadrupole_coupling_size_MHz": 10.6, "highest_NQR_line_MHz": 2.07}, "Sc3": {"Vzz_1e21_V_per_m2": 3.28, "asymmetry": 0.83, "isotope": "45Sc", "quadrupole_coupling_size_MHz": 17.4, "highest_NQR_line_MHz": 3.46}, "Sc4": {"Vzz_1e21_V_per_m2": 3.38, "asymmetry": 0.66, "isotope": "45Sc", "quadrupole_coupling_size_MHz": 18.0, "highest_NQR_line_MHz": 3.67}, "Ir": {"Vzz_1e21_V_per_m2": 24.8, "asymmetry": 0.49, "Vzz_axis": "along b", "isotope": "191Ir", "quadrupole_coupling_size_MHz": 490, "highest_NQR_line_MHz": 255}, "Te": {"Vzz_1e21_V_per_m2": -6.82, "asymmetry": 0.8}}}, "ground_state": {"method": "r²SCAN", "program": "dft", "energy_above_hull_meV_per_atom": 2, "magnetic_order": "none"}, "notes_on_the_results": {"notes": ["By Löwdin's projections in the DFT code, Ir's d orbitals hold 8.14 electrons, and dxy + dx²−y² − (dxz + dyz)/2 − dz² is 0.00, with z along the axis of Vzz. These counts move charge from anions to cations, so they compare only between sites with like neighbours, and to about 0.03 electron. A positive imbalance makes Vzz more positive, but uneven p orbitals, which aren't counted, often outweigh it.", "The gradient at Ir is less sure than the known error says.", "At Sc1, Sc2, Sc3, Sc4 and Te, a coarser mesh of k-points may change the gradient by up to a quarter, or by 0.04 × 10²¹ V/m² where it is small.", "Where the asymmetry is near 1, Vzz's sign and axis say little."]}, "run_times": {"this_property": ["r²SCAN single point with electric field gradients (24 atoms, 378 k-points): 1.8 min on 16 vCPUs (Intel Xeon).", "r²SCAN single point with electric field gradients on a coarser k-mesh as a check (24 atoms, 180 k-points): 2.6 min on 4 vCPUs (Intel Xeon).", "r²SCAN single point (24 atoms, 180 k-points): 43 s on 16 vCPUs (AMD EPYC).", "Together these used 50 vCPU-minutes."]}}